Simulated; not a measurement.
{"formula": "Hf3ZrO8", "space_group": "P-1", "property": "point defect", "of": {"defect": "Al on Hf's site", "site": ["Hf", "2i", 0.2236, 0.2084, 0.9794]}, "method": {"name": "HSE06 supercell at one k-point, with the atoms held where r²SCAN left them after a search in PBEsol, and corrected for its size", "program": "VASP 6.6.1, with our DFT code for the band gap and the permittivities, and pydefect 0.10.1 for the correction", "known_error": "Only two deep acceptors' levels were checked, which were 0.06 and 0.13 eV deeper than measured; it binds localised holes less deeply than our study in r²SCAN, by up to 2 eV in the widest gaps."}, "notes": ["Charges from +1 to −1 were calculated, in a supercell of 96 atoms whose images lie 10.6 Å apart. There, at one mean-value k-point, away from Γ, VASP relaxed nine defect structures with PBEsol, and then, with r²SCAN, the best at each charge that the defect held. A relaxation stops, often at its first step in the second functional, once it is predicted to gain under 4 meV more in the first or 8 meV in the second, and that gain is counted. One that runs out of steps may have up to 50 meV left. The size correction (after Kumagai and Oba) uses a static permittivity of 15 to 21 by axis. Of three sites it is on the one that is lowest at a charge of −1, by 0.04 and 0.06 eV in PBEsol. Its other charges were started only there, and on another site its levels may differ.", "VASP then ran HSE06 on four of the defect's structures and on the perfect cell, with the atoms held. Those are the states that were stable in r²SCAN or might become so, and the hybrid hasn't tested any other charge. The valence-band top is the perfect cell's highest level, moved by r²SCAN's step from its k-point to the true top, and the gap of 5.5 eV is HSE06's by our DFT code. These values leave out spin–orbit coupling, which hardly changes the ground state's gap.", "This Al has no valence electron left to give once the defect's charge is −1, so at +1 the further holes are on the host's atoms, some of which may have formed a new bond. Only the nearest neighbours are listed, so longer bonds may be left out.", "The remaining notes are on the crystal's structure and ground state.", "The gap in r²SCAN is typically 20 to 30% too narrow, by our tests."], "caution": "Some of these results are doubtful; see the notes after them.", "structure": {"cell": {"a": 5.124, "b": 5.304, "c": 10.385, "alpha": 89.94, "beta": 89.92, "gamma": 80.54}, "sites": [["Hf", "2i", 0.2232, 0.2082, 0.4791], ["Hf", "2i", 0.2236, 0.2084, 0.9794], ["Hf", "2i", 0.2244, 0.7089, 0.7712], ["Zr", "2i", 0.224, 0.7088, 0.2711], ["O", "2i", 0.0497, 0.9791, 0.1281], ["O", "2i", 0.0504, 0.4769, 0.1206], ["O", "2i", 0.0526, 0.9777, 0.6284], ["O", "2i", 0.0536, 0.4797, 0.6207], ["O", "2i", 0.4289, 0.3458, 0.8335], ["O", "2i", 0.4303, 0.342, 0.3333], ["O", "2i", 0.4306, 0.844, 0.4175], ["O", "2i", 0.4314, 0.8451, 0.9164]], "relaxed_in": "r²SCAN", "starting_structure": "an ordered model of a disordered alloy, made by putting other elements into a structure from the Materials Project or the Crystallography Open Database and relaxing it with the learned potential PET-OMat"}, "values": {"host_band_gap_eV": 5.51, "stable_charges": [1, -1], "transition_levels": [{"charges": "+1/-1", "above_valence_band_eV": 1.0, "below_conduction_band_eV": 4.51}]}, "ground_state": {"method": "r²SCAN", "program": "our DFT code", "energy_above_hull_meV_per_atom": 0, "magnetic_order": "none"}, "notes_on_the_results": {"notes": ["As the Fermi level rises through the gap, the defect's charge goes from +1 to −1. (+1/−1) lies 1.00 eV above the valence-band top and 4.51 eV below the conduction-band bottom. It takes more than one electron at once (negative U), and there the charge 0 lies 0.16 eV higher.", "Counting from the valence-band top, the study from r²SCAN's energies, in the same gap, has (+1/0) unsettled at 0.63 eV; (0/−1) at 1.12 eV. That study's energy at a charge of 0 isn't plain r²SCAN's, whose self-interaction tends to spread a carrier. The trapped hole's energy is taken from its orbital, as calculated in the same structure without that carrier.", "At a charge of −1, it has 6 O at 1.87 to 2.19 Å, where Hf had 7 O at 2.04 to 2.25 Å (of which 1 O is now 2.79 Å away). At a charge of +1, it has 6 O at 1.87 to 2.24 Å, where Hf had 7 O at 2.04 to 2.25 Å (of which 1 O is now 2.62 Å away), and lies 0.4 Å off the site, and one O atom has moved 0.9 Å off its site.", "At a charge of +1, HSE06 leaves a force of 1.2 eV/Å, net of any in the perfect cell, on an atom, so that state might gain up to some tenths of an eV by relaxing. With self-interaction taken out, the study in r²SCAN traps a hole 1.12 eV from the valence-band top, at a charge of 0. Methods can differ by half an eV or more on such a carrier, even on one structure.", "HSE06 often makes so wide a gap too narrow, by a few tenths of an eV or, in the widest, by over 2 eV, so levels may lie further from one edge or both than is given, and one just inside the true gap may be missed."]}, "run_times": {"this_property": ["Our DFT code, r²SCAN single point (24 atoms, 40 k-points): 18 s on 4 vCPUs (AMD EPYC).", "Our DFT code, HSE06 single point with band energies (24 atoms, 18 k-points, bands at 2 k-points): 1.8 min on 16 vCPUs (AMD EPYC).", "Our DFT code, r²SCAN single point with band energies (24 atoms, 72 k-points, bands at 4 k-points): 12 s on 16 vCPUs (AMD EPYC).", "Our DFT code, r²SCAN DFPT Γ-point phonons, permittivity and Born charges with their ground state (24 atoms, 40 k-points, further k-points of its own for the field's response): 94 s on 16 vCPUs (AMD EPYC).", "pydefect, finite-size charge corrections, 20 runs: 2 to 4 s each on 4 vCPUs (AMD EPYC), summing to 57 s.", "Its runs, timed or not, include those on the perfect crystal, and the semilocal search for the defect's structures."]}}